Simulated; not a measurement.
{"what": "The passage of one Zn atom through monolayer 1T-SnS₂ with no defect.", "series": ["Metals through monolayer 1T-SnS₂ with no defect (the metal changes)", "Zn through openings in monolayer 1T-SnS₂ (the opening changes)", "Zn through sheets with no defect (the sheet changes)"], "method": "Plane-wave PAW DFT in our DFT code, with a smooth cutoff about 360 eV, Gaussian smearing of 0.01 eV, a dipole correction and a search for lower electronic states at each minimum and top. Structures, and every value that names no other method, are from r²SCAN+rVV10 on Γ alone, at its own lattice constant. The values of HSE06+rVV10, rev-vdW-DF2, RPBE are single points at those structures, and not their own minima or saddles. HSE06's rVV10 has our DFT code's own fitted damping. RPBE has no dispersion. Each value under energies includes the change that r²SCAN+rVV10 gave on a Γ-centred 3×3 k-mesh. The periodic cell is neutral, with one guest, and the sheet free-standing, with no substrate, metal film or field. Energies are static, with no zero-point or thermal terms, and with collinear spin and no spin–orbit coupling.", "search": "The learned potential PET-MAD-S 1.6 proposed the structures: it dropped the atom on up to ten spots of each face (or of one, where they're alike) and put it at 16 random places in the sheet, all within 2.4 Å of the cell's middle, and relaxed 12 ways through, of which 1 had its minima relaxed in DFT. The minima and tops given here were then relaxed in r²SCAN+rVV10, with every atom free and the cell fixed, the tops by a climbing elastic band. The atom was also dropped on any of the usual sites that those lacked in r²SCAN+rVV10 itself. The path is the lowest over all those hops, which may be joined through copies by symmetry. Hops that looked far lower than the highest weren't climbed. No path was tried on which the atom stays behind in place of one of the sheet's, so a lower route may exist.", "lab_check": "The barriers are unchecked, as we found no measured one for a metal's passage through a known opening. Against related measurements, mostly on supported sheets or bulk crystals, r²SCAN+rVV10 missed two of our marks. Taking a top under the free atom's energy plus 0.3 eV as passable, it gave 4 of 5 reported outcomes (3 of them inferred with DFT's help), but not the only one that was blocked, Au at bilayer silica. For K on graphene it gave a binding 46% (0.46 eV) stronger, and a height just over 7% lower, than those on graphite, against marks of 25% and 7%. It met our marks on 6 bond lengths in graphene's holes (1.2% off on average; 4 are EXAFS fits of N-doped carbon powders) and on adatoms' sites and magnetism (5 of 6 right, but not Co's site).", "known_errors": "The search can miss a lower path or minimum. A second one, with other random starts and twice the effort, moved 5 of 58 random cases' barriers by over 0.1 eV: one down by 0.4 eV (53%), and four up by 8 to 14%. Another learned potential led DFT to a barrier over 0.1 eV lower in 2 of 27 (by 4 to 5%), and to such a deeper minimum in 1 of 28 (by 7% of its binding). Cells about twice as large moved 10 barriers by 0.05 eV on average (1.5% of their mean, but 45% of the smallest), and their binding energies by up to 7%, though the cases that depend most on the k-mesh weren't among them. In 4 cases VASP, on the same structures, differed by up to 0.02 eV in the barrier (at most 8%) and up to 0.13 eV in the binding energy (29% of that one).", "definitions": "A minimum counts if the guest has pulled none of the sheet's atoms from its place, or else only where no other was found. A landing is the lowest such one that an atom dropped from that side relaxed into, which can lie within the sheet, or at which the proposed paths stopped at over 2.0 Å from the middle on that side, if the way from there has the same top. A barrier is the path's top over that landing, so it leaves out the energy to get away again afterwards. The binding energy is the free atom's and the empty sheet's, less that of the deepest minimum that counts, which needn't lie on the path. A height is over the sheet's middle plane, as that lies about the atom. The solid metal is hcp Zn. An atom is out of its place if it has lost over half of its bonds or, except at a landing, if the guest has taken its site. Such exchanges weren't searched for, and can lie much deeper.", "doubts": ["Some of these results are doubtful; see the notes after them."], "empty_sheet": {"cell": "Sn16S32", "unstrained_lattice_constant_A": 3.655, "faces_are_alike": true, "widest_straight_channel_radius_to_the_nuclei_A": 1.21, "cell_moment_muB": {"r²SCAN+rVV10": 0.0, "HSE06+rVV10": 0.0, "rev-vdW-DF2": 0.0, "RPBE": 0.0}, "highest_filled_and_lowest_empty_level_from_the_upper_vacuum_eV": {"r²SCAN+rVV10": [-7.16, -5.14], "HSE06+rVV10": [-7.49, -4.97]}}, "free_atom_moment_muB": {"r²SCAN+rVV10": 0.0, "HSE06+rVV10": 0.0, "rev-vdW-DF2": 0.0, "RPBE": 0.0}, "energies": {"barrier_from_above_eV": {"r²SCAN+rVV10": 3.59, "HSE06+rVV10": 3.67, "rev-vdW-DF2": 3.2, "RPBE": 3.25}, "binding_energy_eV": {"r²SCAN+rVV10": 1.18, "HSE06+rVV10": 1.01, "rev-vdW-DF2": 0.87, "RPBE": 0.36}, "top_over_the_free_atom_eV": {"r²SCAN+rVV10": 2.42, "HSE06+rVV10": 2.66, "rev-vdW-DF2": 2.33, "RPBE": 2.9}, "deepest_minimum_over_the_solid_metal_eV": {"r²SCAN+rVV10": 0.51}, "top_over_the_solid_metal_eV": {"r²SCAN+rVV10": 4.1}}, "rates": {"about": "log₁₀ of the passages a second of an atom at the upper landing, by Arrhenius's law with an assumed, and not calculated, attempt frequency of 10¹³ per second. It leaves out getting away on the far side, and the atom's leaving by easier ways.", "at_100_C": {"r²SCAN+rVV10": -35.5, "HSE06+rVV10": -36.6, "rev-vdW-DF2": -30.2, "RPBE": -30.9, "spread_in_decades": 6.3}, "at_400_C": {"r²SCAN+rVV10": -13.9, "HSE06+rVV10": -14.5, "rev-vdW-DF2": -11.0, "RPBE": -11.3, "spread_in_decades": 3.5}}, "top_of_the_path": {"nearest_neighbours_A": {"S": [2.2, 2.2], "Sn": [2.61, 2.61]}, "guest_hirshfeld_moment_muB": 0.0, "guest_bader_charge_e": 0.79, "sheet_bonds_opened": ["S–Sn from 2.57 to 4.04 Å", "S–Sn from 2.57 to 4.10 Å"], "largest_move_of_a_sheet_atom_A": 1.18, "cell_moment_muB": {"r²SCAN+rVV10": 0.0, "HSE06+rVV10": 0.0, "rev-vdW-DF2": 0.0, "RPBE": 0.0}, "highest_filled_and_lowest_empty_level_from_the_upper_vacuum_eV": {"r²SCAN+rVV10": [-5.44, -5.06], "HSE06+rVV10": [-5.46, -4.91]}, "energy_of_bending_the_sheet_alone_eV": 3.6}, "structures": {"about": "Cartesian positions in Å, from r²SCAN+rVV10, of the guest and of 24 of the sheet's atoms about its way.", "cell": [[14.62, 0.0, 0.0], [-7.31, 12.662, 0.0], [0.0, 0.0, 17.0]], "empty": ["Sn -0.91 1.58 0.00", "S 0.91 0.53 1.46", "S -0.91 -0.53 -1.46", "S -0.91 3.69 1.46", "S -2.74 2.64 -1.46", "Sn 0.91 -1.58 0.00", "S 2.74 -2.64 1.46", "S 0.91 -3.69 -1.46", "Sn 2.74 1.58 0.00", "S 4.57 0.53 1.46", "S 2.74 -0.53 -1.46", "Sn 0.91 4.75 0.00", "S 2.74 3.69 1.46", "S 0.91 2.64 -1.46", "Sn 4.57 -1.58 0.00", "S 4.57 2.64 -1.46", "S -4.57 -2.64 1.46", "Sn -4.57 1.58 0.00", "S -2.74 0.53 1.46", "S -4.57 -0.53 -1.46", "Sn -0.91 -4.75 0.00", "Sn -2.74 -1.58 0.00", "S -0.91 -2.64 1.46", "S -2.74 -3.69 -1.46"], "top_of_the_path": ["Zn 0.02 -0.01 0.02", "Sn -1.09 2.14 1.00", "S 0.83 0.68 1.94", "S -0.81 -0.65 -1.92", "S -1.03 4.22 2.10", "S -2.55 2.67 -1.03", "Sn 1.09 -2.15 -1.02", "S 2.54 -2.68 1.01", "S 1.01 -4.23 -2.11", "Sn 2.73 1.70 0.39", "S 4.58 0.45 1.55", "S 2.67 -0.36 -1.57", "Sn 0.95 4.88 0.31", "S 2.85 3.84 1.75", "S 0.67 2.57 -0.90", "Sn 4.55 -1.58 -0.15", "S 4.46 2.60 -1.30", "S -4.48 -2.60 1.31", "Sn -4.55 1.57 0.15", "S -2.68 0.39 1.58", "S -4.61 -0.43 -1.54", "Sn -0.95 -4.88 -0.31", "Sn -2.72 -1.69 -0.38", "S -0.64 -2.60 0.90", "S -2.84 -3.86 -1.74"]}, "notes_on_the_results": {"doubts": ["The finer k-mesh moved r²SCAN+rVV10's barrier from 3.15 to 3.59 eV, so it probably depends on the cell's size too."]}, "run_times": ["relaxation with r²SCAN+rVV10 in our DFT code (3 atoms): 7 s on 8 vCPUs (AMD EPYC).", "starting structures, relaxed by the learned potential PET-MAD-S 1.6 (48 atoms): 23 s on 4 vCPUs (AMD EPYC).", "r²SCAN+rVV10 relaxations in our DFT code, with searches for lower electronic states, 7 runs (48 to 49 atoms): 19 to 159 s each on 16 vCPUs (AMD EPYC, AMD EPYC 9755, Intel Xeon).", "a search for resting places and paths, by the learned potential PET-MAD-S 1.6 (49 atoms): 453 s on 8 vCPUs (AMD EPYC).", "r²SCAN+rVV10 climbing elastic band in our DFT code, with a search for lower electronic states at its top, 2 runs (49 atoms): 104 to 119 s each on 16 vCPUs (AMD EPYC).", "single points in our DFT code, with searches for lower electronic states, by r²SCAN+rVV10, rev-vdW-DF2, RPBE, 4 runs (1 to 49 atoms): 23 to 344 s each on 16 vCPUs (AMD EPYC, Intel Xeon).", "HSE06+rVV10 single point in our DFT code, started from r²SCAN+rVV10's, with searches for lower electronic states, 2 runs (49 atoms): 17 s each on one H100.", "single points in our DFT code, with searches for lower electronic states, by r²SCAN+rVV10 (48 atoms): 15 s on 16 vCPUs (AMD EPYC).", "HSE06+rVV10 single point in our DFT code, started from r²SCAN+rVV10's, with searches for lower electronic states, 2 runs (1 to 48 atoms): 16 to 18 s each on one H200.", "r²SCAN+rVV10 relaxation of the solid metal in our DFT code (2 atoms): 17 s on 8 vCPUs (AMD EPYC)."]}